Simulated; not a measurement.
{"formula": "CuIn5Se4S4", "space_group": "P-42m", "property": "electronic permittivity and Born charges", "method": {"name": "HSE06 perturbation theory, with the ions held, on the structure from r²SCAN+rVV10", "program": "dft", "known_error": "In our tests of HSE06 on 19 crystals without moments, the electronic permittivity was typically 2% from the measured one, and at worst 35% too low."}, "notes": ["The structure's stability wasn't tested in HSE06.", "The remaining notes are on the crystal's structure and ground state.", "r²SCAN+rVV10 puts Cu's and Ag's filled d levels too high, so such a compound's gap is typically 0.6 to 1.1 eV too narrow, and can close."], "caution": "Some of these results are doubtful; see the notes after them.", "values": {"electronic_permittivity": null, "refractive_index": null, "principal_refractive_indices": null, "birefringence": null, "reflectance_below_the_gap": null, "electronic_polarisability_Å3_per_formula_unit": null, "electronic_permittivity_tensor": null, "born_charges_e": null}, "structure": {"cell": {"a": 5.673, "c": 11.212}, "sites": [["Cu", "1a", 0, 0, 0], ["In", "1b", 0.5, 0.5, 0.5], ["In", "4m", 0, 0.5, 0.2256], ["Se", "4n", 0.2243, 0.2243, 0.3782], ["S", "4n", 0.2512, 0.2512, 0.8993]], "relaxed_in": "r²SCAN+rVV10", "starting_structure": "a calculated one, made by putting other elements into a structure from the Materials Project or the Crystallography Open Database and relaxing it with the learned potential PET-OMat"}, "ground_state": {"method": "r²SCAN+rVV10", "program": "dft", "energy_above_hull_meV_per_atom": 32, "magnetic_order": "none"}, "notes_on_the_results": {"notes": ["The numbers that follow are only as calculated, and are too unsure to count as results. The response to a field didn't converge with the k-points of our usual mesh, and no finer one was run.", "Electronic permittivity ε∞, with the ions held: 6.42 in the plane of a and b and 6.44 along c, with a mean of 6.43. Well below the gap and above the vibrations, the mean gives a refractive index of 2.535, and the birefringence is 0.003, with the higher index for a field along c.", "Born charges in e, as means over directions: Cu +0.83, In1 +2.81 (principal values +2.63, +2.63 and +3.16), In2 +2.90, Se −2.02 (principal values −2.51, −2.42 and −1.12), S −1.80 (principal values −2.72, −1.61 and −1.05).", "Where the gap without exact exchange is narrow or closed, as it is here, HSE06's electronic permittivity can be far off."]}, "run_times": {"this_property": ["HSE06 single point (14 atoms, 32 k-points): 30 s on 16 vCPUs (AMD EPYC).", "HSE06 DFPT permittivity and Born charges with their ground state (14 atoms, 32 k-points): 15 min on 32 vCPUs (AMD EPYC).", "Together these used 8.2 vCPU-hours."]}}